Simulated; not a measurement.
{"material": "amorphous SiO₂/largely crystalline HfO₂ with an oxide layer of 75% Sc and 25% La", "family": "dipole layers between amorphous silica and largely crystalline hafnia", "design": {"dopant": "La", "codopant": "Sc", "share": 75}, "added_cations_1e14_per_cm2": {"La": 1.81, "Sc": 5.44}, "method": "Learned potentials made this structure. NEP89 quenched the two films, and PET-MAD relaxed them, and then, with every mass set to 25 u, melted the middle of the stack at 5000 K, held it at 3200 K for 4.5 ps, cooled it to 1400 K in 9 ps and then to 100 K, and relaxed it. r²SCAN at 500 eV (PAW, Γ point, dipole correction) then relaxed it for up to 12 steps, towards 0.12 eV/Å. Atoms tagged 0 stayed where the potentials put them, and those tagged 2 moved as one body. The undoped stacks' and crystalline oxides' values were calculated beforehand in the DFT code, with the same PAW files. A threshold shift is the vacuum step of a blank, which is the same stack with a layer of HfO₂, less this stack's.", "check_against_measurements": "This method missed its check: for six elements, differences between mean shifts were 0.32 V off, where 0.25 was allowed and predicting no change gives 0.44. That supports a large change's direction, and not its size. The other quantities are unchecked. Measured with Sc alone, in other stacks: −0.05 V for a whole film of its oxide, with fixed charge taken out (Adachi et al., ECS Transactions 11(4), 157, 2007).", "limits": "There is no silicon channel, gate metal or fixed charge, and the layer was put at the interface by hand. The potentials have no explicit long-range electrostatics. PET-MAD's energies favour large dipoles more than r²SCAN's do, so it probably exaggerates differences between layers. The slab's free faces can set its gap. The melt's height is fixed by an assumed volume for each oxide, which the added thickness mostly repeats.", "note": "This is one small glass. Its step scatters from glass to glass by 0.6 to 1.2 V, depending on the layer, so only the mean of many is a prediction. A state's shares are as the DFT code divides it among the atoms, and another division would give other shares.", "zero_of_the_shifts": "The blank only adds HfO₂ to HfO₂, which should shift nothing, yet its vacuum step lies 0.26 ± 0.05 V from that of the stack with no layer, for an unknown cause. So the zero of these shifts is unsure by about that much, and those from the blank were mostly more negative than the measured ones.", "threshold_shift_of_all_cells_V": {"mean": -0.344, "standard_error": 0.061, "cells": 128, "mean_from_the_stack_with_no_layer": -0.079}, "r2SCAN": {"vacuum_step_hafnia_less_silica_eV": -0.869, "slab_gap_eV": 4.267, "highest_filled_state_shares": {"Si": 0.0, "O": 0.95, "Hf": 0.05, "Sc": 0.0, "La": 0.0}, "lowest_empty_state_shares": {"Si": 0.0, "O": 0.32, "Hf": 0.21, "Sc": 0.45, "La": 0.01}, "threshold_shift_V": -0.675, "largest_force_left_eV_per_angstrom": 0.116, "dopants": {"La": {"effective_coordination_number": 4.79, "oxygen_bond_angstrom": 2.367, "share_of_its_oxygens_on_Si": 0.45, "share_of_its_oxygens_on_Hf": 0.73}, "Sc": {"effective_coordination_number": 5.13, "oxygen_bond_angstrom": 2.103, "share_of_its_oxygens_on_Si": 0.28, "share_of_its_oxygens_on_Hf": 0.76}}, "Si_O_Si_bridges": 43, "oxygens_on_one_Si": 10, "O_O_bonds": 0}, "structure_from_the_learned_potentials": {"cell_angstrom": [10.5, 10.5, 29.0], "elements": "Si O Si Si Si O O O O Si O O Si O O O O O Si O O Si O O Si Si O Si O Si O O O O Si O O Si O Si O O O Si Si O Si Si Si O Si O O O Si O O O O O O O O Si O O O O O Si O O Hf O Hf O O O O O O Hf O O O Hf Hf O Hf O O Hf Hf Hf O O Hf O Hf O O Hf Hf Hf O Hf O O O Hf O O Hf Hf Hf O O O O O O Hf O O Hf O O O O O O O O O O Hf O O Hf Hf O O O O Sc O O O O O Sc La O O Sc O O La O Sc O O Sc Sc", "tags": "00001001110001000001110011011001110110111000011011000011100110111100100022121212221221212222211121112112212222112212212112211122222111111211111111111111111111111111", "positions_angstrom": [[8.664, 9.329, 6.34], [10.185, 8.838, 6.279], [7.684, 6.596, 6.193], [7.259, 2.282, 8.619], [8.052, 8.396, 11.707], [2.057, 10.131, 6.261], [5.978, 1.662, 7.826], [2.84, 5.021, 11.344], [4.793, 4.818, 13.202], [2.895, 2.388, 9.199], [9.453, 3.037, 5.346], [3.985, 9.291, 7.736], [4.941, 5.082, 6.366], [9.275, 0.206, 14.726], [10.035, 4.465, 7.596], [1.264, 8.725, 8.325], [8.048, 9.364, 7.86], [1.68, 3.224, 8.393], [7.469, 8.053, 8.66], [4.102, 10.432, 12.51], [3.303, 7.592, 9.566], [5.177, 0.897, 13.396], [6.226, 5.941, 5.85], [8.746, 0.332, 5.73], [5.318, 4.449, 9.31], [4.264, 5.582, 11.896], [8.416, 2.32, 7.504], [7.588, 1.074, 11.55], [4.182, 3.313, 9.359], [5.539, 1.998, 6.28], [4.389, 0.881, 6.009], [2.187, 9.733, 10.636], [9.469, 8.1, 12.451], [7.637, 1.478, 9.983], [3.386, 0.126, 7.051], [3.036, 1.616, 10.688], [0.554, 4.905, 10.078], [2.026, 5.938, 6.214], [7.724, 9.982, 11.697], [3.512, 0.079, 10.945], [6.785, 3.76, 9.138], [6.88, 1.986, 5.357], [7.811, 8.13, 5.592], [4.512, 8.522, 9.038], [0.859, 4.606, 8.51], [8.781, 1.714, 12.427], [9.743, 1.436, 13.7], [1.22, 8.806, 6.704], [1.244, 4.8, 11.571], [5.276, 5.413, 10.611], [9.922, 4.499, 5.967], [8.8, 5.603, 5.571], [1.813, 5.718, 7.815], [5.887, 7.891, 8.519], [1.877, 8.393, 9.772], [9.804, 2.822, 14.563], [6.189, 1.555, 12.273], [4.932, 5.23, 7.97], [3.539, 5.602, 5.748], [0.748, 6.011, 12.618], [0.722, 0.841, 13.371], [0.9, 5.006, 5.45], [4.726, 9.731, 10.174], [0.506, 7.602, 12.342], [8.059, 7.958, 10.146], [1.031, 3.443, 12.342], [4.967, 3.49, 6.056], [1.839, 7.519, 5.961], [3.934, 7.116, 12.43], [8.409, 1.913, 5.933], [7.998, 6.759, 7.808], [3.024, 1.074, 8.294], [6.111, 5.191, 22.128], [7.222, 3.441, 21.837], [4.642, 10.425, 19.462], [9.944, 10.439, 21.64], [0.455, 6.922, 17.946], [7.553, 1.692, 23.651], [8.048, 3.814, 18.429], [4.744, 1.689, 23.603], [9.943, 3.434, 21.636], [3.446, 10.438, 23.226], [5.98, 10.286, 14.285], [1.974, 10.438, 21.834], [7.224, 10.443, 21.838], [4.343, 8.563, 16.672], [0.859, 1.688, 22.117], [5.921, 5.472, 19.855], [0.861, 8.688, 22.119], [2.302, 8.689, 23.649], [2.302, 1.691, 23.642], [8.698, 3.438, 23.224], [0.861, 5.187, 22.118], [9.739, 3.299, 19.59], [10.442, 5.143, 16.29], [3.13, 0.87, 18.74], [6.112, 8.693, 22.126], [2.638, 9.582, 16.163], [9.834, 7.056, 19.613], [8.108, 0.059, 17.956], [4.695, 10.441, 21.643], [1.507, 8.641, 17.816], [1.895, 5.363, 17.135], [8.698, 10.441, 23.226], [7.555, 5.19, 23.654], [1.605, 1.717, 17.841], [9.996, 1.689, 23.596], [4.745, 5.19, 23.602], [1.973, 6.938, 21.836], [6.108, 1.692, 22.127], [2.538, 5.093, 15.109], [2.946, 5.824, 18.861], [3.447, 6.938, 23.228], [3.444, 3.438, 23.226], [9.634, 10.491, 19.509], [9.941, 6.937, 21.636], [4.745, 8.688, 23.599], [3.434, 8.612, 18.673], [2.302, 5.188, 23.648], [1.389, 1.254, 15.865], [5.86, 1.446, 19.809], [8.701, 6.939, 23.227], [7.555, 8.695, 23.653], [8.63, 8.752, 19.753], [6.682, 5.295, 17.972], [7.788, 8.471, 16.313], [4.694, 6.939, 21.643], [9.996, 5.187, 23.592], [4.694, 3.439, 21.644], [1.974, 3.44, 21.831], [9.997, 8.684, 23.595], [7.775, 5.172, 16.026], [0.704, 8.626, 19.901], [5.531, 7.124, 17.75], [0.645, 1.769, 19.909], [4.42, 6.863, 19.544], [10.233, 2.719, 17.7], [7.223, 6.942, 21.843], [0.926, 9.982, 14.976], [9.102, 3.596, 16.279], [8.545, 1.678, 19.878], [5.767, 8.665, 19.983], [5.556, 9.973, 17.553], [0.474, 10.375, 17.989], [2.846, 6.856, 14.38], [5.407, 4.159, 17.077], [6.882, 7.68, 12.522], [2.7, 7.175, 16.524], [4.643, 7.78, 14.859], [4.4, 2.009, 14.226], [7.627, 10.419, 15.88], [5.845, 3.845, 14.971], [0.073, 5.144, 19.938], [8.308, 6.703, 18.262], [7.182, 8.625, 18.317], [0.127, 8.514, 16.055], [2.338, 3.446, 17.238], [2.042, 2.918, 14.312], [7.484, 2.133, 16.225], [5.271, 8.495, 13.142], [1.399, 8.342, 13.519], [0.852, 7.666, 10.752], [9.268, 6.959, 16.427], [7.177, 1.851, 18.387]]}, "structure_after_r2SCAN": {"cell_angstrom": [10.5, 10.5, 29.0], "elements": "Si O Si Si Si O O O O Si O O Si O O O O O Si O O Si O O Si Si O Si O Si O O O O Si O O Si O Si O O O Si Si O Si Si Si O Si O O O Si O O O O O O O O Si O O O O O Si O O Hf O Hf O O O O O O Hf O O O Hf Hf O Hf O O Hf Hf Hf O O Hf O Hf O O Hf Hf Hf O Hf O O O Hf O O Hf Hf Hf O O O O O O Hf O O Hf O O O O O O O O O O Hf O O Hf Hf O O O O Sc O O O O O Sc La O O Sc O O La O Sc O O Sc Sc", "tags": "00001001110001000001110011011001110110111000011011000011100110111100100022121212221221212222211121112112212222112212212112211122222111111211111111111111111111111111", "positions_angstrom": [[8.664, 9.329, 6.34], [10.185, 8.838, 6.279], [7.684, 6.596, 6.193], [7.259, 2.282, 8.619], [7.943, 8.322, 11.707], [2.057, 10.131, 6.261], [5.978, 1.662, 7.826], [2.692, 5.103, 11.011], [4.224, 5.013, 13.16], [2.882, 2.384, 9.196], [9.453, 3.037, 5.346], [3.985, 9.291, 7.736], [4.941, 5.082, 6.366], [9.044, 0.126, 14.489], [10.035, 4.465, 7.596], [1.264, 8.725, 8.325], [8.048, 9.364, 7.86], [1.68, 3.224, 8.393], [7.469, 8.053, 8.66], [3.95, 10.378, 12.467], [3.295, 7.573, 9.509], [5.037, 0.846, 13.287], [6.226, 5.941, 5.85], [8.746, 0.332, 5.73], [5.312, 4.419, 9.297], [4.044, 5.674, 11.696], [8.416, 2.32, 7.504], [7.444, 0.984, 11.466], [4.201, 3.265, 9.334], [5.539, 1.998, 6.28], [4.389, 0.881, 6.009], [2.128, 9.695, 10.6], [9.385, 8.036, 12.41], [7.559, 1.358, 9.905], [3.386, 0.126, 7.051], [2.984, 1.603, 10.673], [0.379, 4.888, 10.023], [2.026, 5.938, 6.214], [7.547, 9.899, 11.704], [3.432, 0.056, 10.901], [6.794, 3.752, 9.158], [6.88, 1.986, 5.357], [7.811, 8.13, 5.592], [4.512, 8.522, 9.038], [0.859, 4.606, 8.51], [8.639, 1.696, 12.255], [9.575, 1.366, 13.526], [1.22, 8.806, 6.704], [1.158, 4.769, 11.458], [5.239, 5.347, 10.627], [9.922, 4.499, 5.967], [8.8, 5.603, 5.571], [1.813, 5.718, 7.815], [5.887, 7.891, 8.519], [1.862, 8.346, 9.75], [9.623, 2.747, 14.382], [6.037, 1.501, 12.152], [4.932, 5.23, 7.97], [3.539, 5.602, 5.748], [0.712, 5.964, 12.546], [0.532, 0.746, 13.171], [0.9, 5.006, 5.45], [4.688, 9.735, 10.167], [0.418, 7.545, 12.239], [8.034, 7.927, 10.143], [1.035, 3.397, 12.199], [4.967, 3.49, 6.056], [1.839, 7.519, 5.961], [3.807, 7.233, 12.121], [8.409, 1.913, 5.933], [7.998, 6.759, 7.808], [3.024, 1.074, 8.294], [5.572, 5.041, 21.859], [6.684, 3.291, 21.568], [4.178, 10.278, 19.219], [9.405, 10.288, 21.371], [0.022, 6.826, 17.689], [7.014, 1.542, 23.382], [7.601, 3.694, 18.161], [4.206, 1.538, 23.334], [9.404, 3.284, 21.366], [2.908, 10.288, 22.957], [5.817, 10.221, 14.154], [1.436, 10.287, 21.565], [6.685, 10.293, 21.569], [3.93, 8.431, 16.459], [0.32, 1.538, 21.848], [5.454, 5.308, 19.584], [0.322, 8.538, 21.85], [1.764, 8.539, 23.38], [1.763, 1.541, 23.373], [8.16, 3.288, 22.955], [0.322, 5.037, 21.848], [9.248, 3.166, 19.33], [10.041, 5.049, 16.061], [2.614, 0.672, 18.558], [5.573, 8.542, 21.857], [2.27, 9.484, 15.996], [9.379, 6.924, 19.339], [7.661, -0.042, 17.694], [4.156, 10.291, 21.374], [1.082, 8.534, 17.595], [1.479, 5.256, 16.892], [8.159, 10.29, 22.957], [7.016, 5.039, 23.384], [1.155, 1.584, 17.634], [9.458, 1.539, 23.327], [4.206, 5.04, 23.333], [1.434, 6.788, 21.566], [5.57, 1.541, 21.858], [2.181, 4.935, 14.963], [2.494, 5.711, 18.619], [2.908, 6.787, 22.958], [2.906, 3.288, 22.957], [9.154, 10.374, 19.24], [9.403, 6.787, 21.367], [4.206, 8.538, 23.33], [2.993, 8.462, 18.448], [1.763, 5.038, 23.379], [1.066, 1.112, 15.677], [5.371, 1.322, 19.534], [8.162, 6.789, 22.958], [7.016, 8.545, 23.384], [8.169, 8.623, 19.465], [6.259, 5.19, 17.731], [7.421, 8.37, 16.065], [4.155, 6.789, 21.374], [9.458, 5.036, 23.323], [4.155, 3.288, 21.375], [1.435, 3.29, 21.562], [9.458, 8.534, 23.326], [7.409, 5.085, 15.756], [0.227, 8.499, 19.651], [5.121, 6.994, 17.508], [0.131, 1.613, 19.658], [3.977, 6.726, 19.294], [9.79, 2.578, 17.455], [6.684, 6.792, 21.574], [0.652, 9.83, 14.749], [8.745, 3.488, 16.033], [8.044, 1.555, 19.603], [5.303, 8.514, 19.734], [5.109, 9.849, 17.351], [0.003, 10.235, 17.723], [2.682, 6.614, 14.139], [5.024, 4.065, 16.747], [6.786, 7.564, 12.499], [2.333, 7.048, 16.247], [4.378, 7.692, 14.666], [4.255, 1.979, 14.073], [7.395, 10.336, 15.629], [5.602, 3.873, 14.68], [-0.399, 5.005, 19.665], [7.867, 6.571, 17.993], [6.737, 8.511, 18.043], [-0.234, 8.381, 15.767], [1.874, 3.319, 17.041], [1.861, 2.771, 14.243], [7.163, 2.038, 15.916], [5.143, 8.443, 13.038], [1.33, 8.29, 13.366], [0.781, 7.611, 10.661], [8.872, 6.852, 16.154], [6.697, 1.733, 18.112]]}, "run_times": ["melt and quench of 2 cells with the learned potential PET-MAD, 64 runs (164 atoms): 1,986 to 5,424 s each on 4 vCPUs (AMD EPYC, Intel Xeon).", "r²SCAN relaxation, 128 runs (164 atoms): 110 to 802 s each on 16 vCPUs (AMD EPYC, Intel Xeon).", "HSE06 single point, 4 runs (164 atoms): 373 to 626 s each on 16 vCPUs (AMD EPYC, Intel Xeon)."]}